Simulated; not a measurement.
{"material": "amorphous Si₇₀B₁₉Zr₁₁ oxynitride with 12% N", "family": "silicate glasses and oxynitrides", "design": {"base": "Si", "second": "Zr", "second_percent": 11, "third": "B", "third_percent": 19, "fourth": null, "fourth_percent": 0, "nitrogen": 12}, "nominal_atomic_percent": {"B": 6.79, "N": 7.71, "O": 56.54, "Si": 25.03, "Zr": 3.93}, "method": "One cell of this glass, which learned potentials quenched from the melt and DFT then relaxed. One cell's values scatter about the glass's. Springs kept the hot anions from pairing. So fast a quench leaves more disorder than a real glass has, and the composition may really crystallise or unmix. VASP then calculated the cells in r²SCAN+rVV10 at one k-point, without spin. A cell counts as relaxed if no force is over 0.15 eV/Å. A learned potential proposes how the ions follow a strain or a field, and directions in which it slides are pinned. That can leave one cell's modulus a fifth too high. The moduli are Voigt's averages, an upper bound. Neighbours are counted within 1.32 times the cation's usual distance to its three nearest anions, and their means are over the cations. The mean bond length averages each kind of bond's median. The formation energy is from the elements' crystals and molecules, whose runs had their own cutoff and k-meshes, with no correction. The electrons' responses are plain r²SCAN's. The spectrum is of independent electrons on a finer mesh, with the empty bands raised by HSE06's shift. Tauc's line is fitted where α is 30,000 to 200,000 per cm, and no gap is given where it ends well below the cells' lowest transitions. The index is at 633 nm, from ε∞ in a finite field, with that spectrum's dispersion.", "check_against_measurements": {"summary": "Against measurements on dense films and bulk glasses of oxides and oxynitrides, this method's mean error, and its root-mean-square error in a change, were: density 1% low and 5% (45 cases); Young's modulus 18% low and 21% (29 cases); index 1% high and 3% (34 cases); dielectric constant κ 3% low and 37% (76 cases); Tauc gap 13% low and 23% (31 cases, and 1 with no value). Over amorphous materials of all sorts, they were 1% high and 2% for 50 bond lengths, and 1% high and 13% for 53 coordination numbers. No formation energy or thermal conductivity was compared.", "properties": {"density": {"bar": "met", "least_change_taken_as_resolved": "12%"}, "Young's modulus": {"bar": "missed, with an error in a change of 21% (23% among films), against a bar of 11% and 64% for predicting no change", "least_change_taken_as_resolved": "26%"}, "refractive index": {"bar": "missed, with an error in a change of 4.1% among films, against a bar of 3.5% and 19% for predicting no change", "least_change_taken_as_resolved": "7%"}, "dielectric constant κ": {"bar": "missed, with an error in a change of 37% (45% among films), against a bar of 15% and 90% for predicting no change", "least_change_taken_as_resolved": "45%"}, "Tauc gap": {"bar": "missed, with an error in a change of 23%, against a bar of 9% and 39% for predicting no change", "least_change_taken_as_resolved": "26%"}, "mean bond length": {"bar": "missed, with an error in a change of 2.7% among films, against a bar of 2% and 22% for predicting no change", "least_change_taken_as_resolved": "4%"}, "mean coordination number": {"bar": "missed, with an error in a change of 13% (15% among films), against a bar of 10% and 69% for predicting no change", "least_change_taken_as_resolved": "17%"}}}, "caution": "Some of these results are doubtful; see the notes after them.", "atoms_in_the_cell": {"B": 7, "N": 7, "O": 56, "Si": 24, "Zr": 4}, "density_g_per_cm3": 2.309, "youngs_modulus_gpa": 50.176, "mean_coordination": 3.886, "mean_bond_length_angstrom": 1.661, "formation_energy_ev_per_atom": -2.681, "static_dielectric_constant": 4.344, "refractive_index": 1.533, "tauc_gap_ev": 4.96, "bulk_modulus_gpa": 28.781, "shear_modulus_gpa": 20.744, "electronic_dielectric_constant": 2.312, "hse06_gap_between_levels_at_gamma_ev": 4.568, "failures": [], "structure_from_the_learned_potential": {"cubic_cell_side_angstrom": 11.49, "positions_angstrom": {"B": [[0.952, 10.002, 8.055], [6.56, 2.488, 1.09], [5.293, 0.879, 5.365], [0.918, 3.139, 4.494], [8.24, 6.727, 1.626], [9.254, 8.766, 0.816], [9.192, 2.488, 9.051]], "N": [[3.667, 2.805, 7.54], [5.113, 1.144, 4.13], [5.413, 0.517, 6.674], [9.637, 1.31, 8.78], [6.643, 3.897, 0.715], [2.696, 6.363, 2.234], [5.132, 5.857, 0.635]], "O": [[4.774, 6.715, 4.638], [2.645, 0.854, 11.013], [10.064, 0.826, 1.829], [0.107, 5.303, 1.06], [8.441, 8.06, 1.672], [2.713, 3.262, 10.073], [7.666, 1.675, 1.111], [3.198, 4.066, 1.22], [0.42, 11.025, 8.733], [2.301, 8.776, 1.054], [0.158, 6.924, 7.007], [0.513, 1.899, 9.77], [3.319, 9.849, 10.57], [4.396, 9.023, 5.842], [4.898, 9.597, 8.504], [9.749, 3.302, 0.895], [3.002, 1.641, 2.39], [9.658, 6.161, 9.572], [2.052, 4.974, 7.06], [0.684, 5.461, 4.904], [3.222, 0.098, 8.248], [1.41, 3.573, 3.201], [5.385, 1.981, 1.514], [2.084, 9.273, 8.591], [7.958, 6.819, 5.333], [8.819, 2.649, 3.268], [10.629, 11.412, 10.907], [0.211, 7.713, 10.417], [10.151, 4.86, 3.029], [3.812, 4.323, 5.232], [7.149, 5.624, 10.097], [10.161, 8.481, 8.491], [8.742, 3.665, 9.347], [3.192, 8.661, 3.601], [6.338, 4.798, 5.662], [0.841, 11.041, 1.434], [9.059, 5.921, 0.863], [8.915, 4.326, 5.345], [9.993, 9.762, 1.34], [5.394, 4.582, 3.196], [8.06, 5.404, 7.572], [1.761, 2.816, 5.501], [4.345, 11.082, 1.963], [9.713, 8.549, 5.92], [7.347, 8.488, 7.366], [1.18, 2.601, 0.724], [9.258, 8.436, 10.975], [7.252, 6.149, 2.363], [0.716, 7.785, 2.995], [7.251, 9.485, 5.14], [11.069, 2.933, 4.606], [0.439, 9.537, 6.897], [2.447, 7.254, 5.743], [5.02, 4.319, 9.745], [4.953, 1.736, 9.268], [2.809, 6.321, 11.003]], "Si": [[9.083, 2.08, 1.756], [3.709, 7.902, 4.959], [1.337, 6.167, 6.192], [10.99, 0.653, 9.505], [2.835, 3.707, 6.365], [3.444, 5.658, 0.892], [7.821, 5.356, 5.975], [4.358, 1.211, 7.81], [10.789, 11.13, 0.998], [2.249, 7.977, 2.488], [4.574, 1.073, 2.587], [5.086, 5.132, 4.697], [10.158, 7.676, 9.884], [10.839, 8.337, 7.026], [9.716, 3.684, 4.125], [2.232, 2.969, 1.894], [3.498, 10.16, 8.957], [8.391, 5.268, 9.131], [4.072, 3.134, 9.216], [6.113, 5.105, 1.859], [1.746, 2.158, 10.746], [10.113, 4.801, 1.331], [8.091, 8.345, 5.913], [5.968, 4.882, 10.93]], "Zr": [[5.938, 9.796, 6.716], [0.777, 5.8, 2.924], [2.742, 10.92, 0.848], [2.084, 8.063, 10.613]]}}, "structure_relaxed_by_dft": {"cubic_cell_side_angstrom": 11.489, "positions_angstrom": {"B": [[0.952, 10.024, 8.024], [6.55, 2.477, 1.052], [5.301, 0.928, 5.354], [0.906, 3.147, 4.491], [8.263, 6.681, 1.639], [9.309, 8.723, 0.848], [9.2, 2.479, 9.099]], "N": [[3.654, 2.824, 7.541], [5.186, 1.259, 4.12], [5.398, 0.536, 6.661], [9.605, 1.276, 8.867], [6.605, 3.889, 0.696], [2.693, 6.373, 2.247], [5.129, 5.876, 0.635]], "O": [[4.76, 6.721, 4.64], [2.648, 0.843, 11.022], [10.059, 0.8, 1.786], [0.118, 5.301, 1.048], [8.531, 8.002, 1.727], [2.712, 3.261, 10.086], [7.663, 1.668, 1.057], [3.201, 4.08, 1.229], [0.417, 11.069, 8.659], [2.295, 8.779, 1.049], [0.135, 6.922, 7.011], [0.508, 1.904, 9.785], [3.315, 9.86, 10.58], [4.379, 9.021, 5.876], [4.895, 9.616, 8.519], [9.769, 3.267, 0.863], [3.02, 1.662, 2.416], [9.655, 6.174, 9.543], [2.032, 4.987, 7.066], [0.653, 5.446, 4.904], [3.217, 0.128, 8.259], [1.407, 3.587, 3.204], [5.38, 1.955, 1.476], [2.082, 9.311, 8.587], [7.948, 6.804, 5.319], [8.808, 2.629, 3.226], [10.751, 11.325, 10.907], [0.214, 7.71, 10.41], [10.143, 4.834, 3.001], [3.785, 4.338, 5.231], [7.147, 5.62, 10.079], [10.159, 8.513, 8.496], [8.767, 3.674, 9.357], [3.187, 8.675, 3.609], [6.314, 4.796, 5.662], [0.881, 11.058, 1.511], [9.046, 5.867, 0.841], [8.885, 4.312, 5.307], [10.068, 9.716, 1.357], [5.371, 4.582, 3.189], [8.061, 5.38, 7.556], [1.742, 2.827, 5.507], [4.349, 11.08, 2.021], [9.694, 8.545, 5.92], [7.337, 8.45, 7.366], [1.189, 2.598, 0.74], [9.262, 8.415, 10.996], [7.26, 6.109, 2.363], [0.713, 7.794, 2.995], [7.224, 9.478, 5.145], [11.053, 2.928, 4.592], [0.444, 9.524, 6.874], [2.421, 7.254, 5.728], [4.997, 4.352, 9.728], [4.961, 1.76, 9.26], [2.793, 6.32, 11.01]], "Si": [[9.079, 2.051, 1.717], [3.697, 7.909, 4.966], [1.312, 6.169, 6.186], [11.004, 0.639, 9.519], [2.814, 3.718, 6.368], [3.445, 5.675, 0.906], [7.805, 5.342, 5.961], [4.355, 1.233, 7.803], [10.838, 11.097, 1.018], [2.253, 7.986, 2.492], [4.59, 1.093, 2.599], [5.064, 5.134, 4.689], [10.158, 7.687, 9.88], [10.826, 8.345, 7.025], [9.697, 3.661, 4.097], [2.242, 2.981, 1.907], [3.492, 10.188, 8.97], [8.393, 5.268, 9.12], [4.061, 3.151, 9.213], [6.098, 5.096, 1.851], [1.749, 2.15, 10.758], [10.124, 4.769, 1.298], [8.073, 8.329, 5.903], [5.951, 4.899, 10.917]], "Zr": [[5.938, 9.796, 6.737], [0.751, 5.817, 2.924], [2.762, 10.917, 0.881], [2.089, 8.064, 10.61]]}}, "notes_on_the_results": {"known_limit": "Over the 6 cells of amorphous Si₇₀B₁₉Zr₁₁ oxynitride with 12% N, 4 of the 40 B atoms have only two neighbours. The learned potential's fast quench often leaves such atoms, so boron's coordination here, and the properties that depend on it, needn't be a real glass's."}, "run_times": ["melt and quench on the learned potential PET-MAD-S 1.6 (with VASP's single points, to correct its pressure), 6 runs (98 to 101 atoms): 3,990 to 5,802 s each on 4 vCPUs (Intel Xeon).", "r²SCAN+rVV10 relaxation in VASP, 6 runs (98 to 101 atoms): 298 to 869 s each on 16 vCPUs (AMD EPYC, Intel Xeon).", "r²SCAN response to a field in VASP, 4 runs (98 atoms): 903 to 2,129 s each on 16 vCPUs (AMD EPYC, Intel Xeon).", "r²SCAN response to a field in VASP (again, by damped steps, as the Born charges had missed their sum rule), 3 runs (98 atoms): 2,029 to 3,596 s each on 16 vCPUs (AMD EPYC).", "r²SCAN+rVV10 force constants in VASP, 4 runs (98 atoms): 436 to 615 s each on 16 vCPUs (AMD EPYC, Intel Xeon).", "r²SCAN+rVV10 elastic constants in VASP, 6 runs (98 to 101 atoms): 774 to 1,184 s each on 16 vCPUs (AMD EPYC, Intel Xeon).", "HSE06 levels in VASP, 4 runs (98 atoms): 137 to 241 s each on 16 vCPUs (AMD EPYC, Intel Xeon).", "r²SCAN optical spectrum in VASP, 4 runs (98 atoms): 457 to 730 s each on 16 vCPUs (AMD EPYC, Intel Xeon)."]}